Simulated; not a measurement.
{"molecule": "TiOF2", "what": "How difluorooxotitanium ionises, takes up an electron and breaks into ions, in the gas", "formula": "F2OTi", "about": "Each species is calculated as one molecule in vacuum, in its lowest form found. Molecules are chosen to fill series, and some have never been made.", "series": ["The ions of MOF2, in the gas", "The ions of Ti(O)X2, in the gas", "The ions of TiOFₙ, in the gas", "Ions by the loss of O from MOF2, in the gas", "Ions by the loss of O from Ti(O)X2, in the gas", "Ions by the loss of O from TiOFₙ, in the gas", "Ions by the loss of F from MOF2, in the gas", "Ions by the loss of X from Ti(O)X2, in the gas"], "method": {"program": "PySCF 2.15.1, with density fitting. Our own code converges most of its orbitals, by direct minimisation, moves the atoms, and does some of its sums in a faster order.", "structures": "Relaxed in ωB97X-D3(BJ) and def2-TZVP (def2-SVP on C and H past 12 atoms), with core potentials beyond Kr, and with diffuse s and p functions for an anion. Differences of its forces gave the harmonic vibrations. Hirshfeld's charges and spins rest on spherical, spin-restricted Hartree–Fock atoms in their ground configurations, with fractional fillings.", "search": "A neutral's shapes, conformers and spins were searched with the learned potential OrbMol-v2, and then with DFT. Each ion was relaxed in its likely spins, first in def2-SVP, from the neutral's structure, from forms that the potential proposed and, with up to 8 atoms, from stretched and bent ones. It's the lowest form that any start reached, even if its bonds changed. Other isomers weren't searched for, and may lie lower.", "energies": "Differences of single points on those structures, with all electrons and scalar relativity (X2C), in x2c-TZVPPall with diffuse s, p and d functions (on H, x2c-TZVPall with a diffuse s). Each electronic state is the lowest found in ωB97X-D3(BJ), and the other methods start from it. Open shells are unrestricted, and so is a singlet where that was found to lower it. The main method is ωB97M-V, whose VV10 term is added after convergence, and B2GP-PLYP is a double hybrid. Each species has the spin that is lowest in ωB97M-V, unless all three other functionals put another lower. PBE0, and r²SCAN more so, tend to spread a hole or an extra electron too widely, which makes such ions too stable. An anion counts only if it holds its electron, in ωB97M-V and at its own structure, since the energy of one that doesn't depends on the basis.", "CCSD(T)": "On BHandHLYP's determinant of the same state, in x2c-QZVPPall with diffuse s to f functions (on H, x2c-TZVPPall with diffuse s and p). The empty orbitals are cut to the natural ones with fillings over about 10⁻⁴, and MP2 adds the rest. The valence is correlated, with the outer core of groups 1 to 12 and the filled d shell of groups 13 and 14. It isn't extrapolated to a complete basis.", "shared_terms": "Every method's value includes the same spin–orbit shift, from two-component X2C with Boettger's screening, in a split-valence basis, with 30% exact and 70% non-collinear Slater exchange, whose spin part is scaled where a transition metal's spin would otherwise change. In tests that scaling itself lowered a state by up to 0.14 eV (2% of an ionisation energy), and which states had it isn't recorded. The shift can also miss much of a degenerate level's lowering, which matters most in small radicals of heavy metals. Adiabatic values and thresholds are for 0 K, with the same unscaled zero-point energies. Vertical ones have none. An affinity is positive where the anion lies below the neutral.", "neutrals_whose_search_was_refined_in_PBE0-D3(BJ)_in_dft": ["TiF2"]}, "checks_against_measurements": ["On 24 measured vertical ionisation energies of transition metals' compounds (d⁰ and d¹⁰ halides and oxides, metallocenes and two carbonyls), ωB97M-V is off by a mean of 0.22 eV (2.3%), which passes the limit of 5% that was set beforehand, as do its trends. It had no case like this one, so this counts as unchecked.", "On 23 measured adiabatic ionisation energies of transition metals' compounds (small oxides, carbonyls, Cp compounds and three monofluorides), ωB97M-V is off by a mean of 0.22 eV (2.9%), which passes the limit of 5% that was set beforehand, as do its trends. It had no case like this one, so this counts as unchecked.", "On 36 measured adiabatic electron affinities of transition metals' compounds (mostly oxides and carbonyls, with only two halides), ωB97M-V is off by a mean of 0.20 eV (9.8%), which passes the limit of 12% that was set beforehand, as do its trends. It had no case like this one, so this counts as unchecked.", "On 14 measured vertical detachment energies (two thirds of them of metal halides' closed-shell anions), ωB97M-V is off by a mean of 0.13 eV (2.7%), but that is too few to judge. It gave no value for 1 more. Its mean signed error is -2.0%, and its largest is 0.22 eV. Its differences between related molecules are 17% off, and 5 of the 5 that are clearly not zero have the right sign. The other methods' mean errors are PBE0-D3(BJ) 11.1% on 14, r²SCAN-D4 15.0% on 14, B2GP-PLYP-D3(BJ) 5.4% on 14, CCSD(T) 1.2% on 14.", "On 16 measured thresholds of dissociative ionisation (of halomethanes, three hydrides and three carbonyls), ωB97M-V is off by a mean of 0.25 eV (2.1%), which passes the limit of 3% that was set beforehand, as do its trends. It had no case like this one, so this counts as unchecked.", "Vertical affinities and the other thresholds have no check of their own."], "check_of_the_search": "120 of these molecules, of up to 25 atoms, were drawn at random and calculated again from other starts, with twice the search. Of 63 main-group ones, 59 kept their ionisation energies and adiabatic affinity within 0.05 eV (about 0.5% of an ionisation energy), and in 1 a value changed by over 0.2 eV or only one search found the ion. Of 57 with a transition metal, 54 kept their ionisation energies and adiabatic affinity within 0.05 eV (about 0.5% of an ionisation energy), and in none a value changed by over 0.2 eV or only one search found the ion.", "check_in_a_second_code": "Psi4 1.11 repeated ωB97M-V's single points for 56 small molecules drawn at random, from its own first guess and with no search for the electronic state. Of 99 adiabatic ionisation energies and affinities, 88 agree within 0.02 eV (about 0.2% of an ionisation energy, or 1% of an affinity), and 9 differ by over 0.1 eV. In 8 of those Psi4's total energies are the higher, as they would be if it stopped in a higher state. The median difference is 0.3 meV. ", "doubts": ["Some of these results are doubtful; see the notes after them."], "ionisation": {"vertical_ionisation_energy": {"eV": {"ωB97M-V": 12.39, "PBE0-D3(BJ)": 12.24, "r²SCAN-D4": 12.06, "B2GP-PLYP-D3(BJ)": 12.79, "CCSD(T)": 12.76}, "agreement": "They agree on its sign, and span 0.73 eV (6% of ωB97M-V's).", "of_which_eV": {"spin–orbit": 0.0}}, "adiabatic_ionisation_energy": {"eV": {"ωB97M-V": 11.48, "PBE0-D3(BJ)": 11.35, "r²SCAN-D4": 11.22, "B2GP-PLYP-D3(BJ)": 11.82, "CCSD(T)": 11.77}, "agreement": "They agree on its sign, and span 0.60 eV (5% of ωB97M-V's).", "of_which_eV": {"zero-point": 0.0, "spin–orbit": 0.0}}, "the_ion's_relaxation_from_the_neutral's_structure_in_ωB97M-V_eV": -0.9, "the_orbital_that_is_emptied_in_ωB97M-V": {"percent_on": {"O 2p": 77, "F 2p": 11, "Ti 3d": 10}, "rms_radius_Å": 1.2, "without_that_electron_it_is_a": "doublet"}}, "attachment": {"vertical_electron_affinity": {"eV": {"ωB97M-V": 1.6, "PBE0-D3(BJ)": 1.64, "r²SCAN-D4": 1.56, "B2GP-PLYP-D3(BJ)": 1.39, "CCSD(T)": 1.47}, "agreement": "They agree on its sign, and span 0.25 eV (16% of ωB97M-V's).", "of_which_eV": {"spin–orbit": 0.0}}, "adiabatic_electron_affinity": {"eV": {"ωB97M-V": 1.92, "PBE0-D3(BJ)": 1.88, "r²SCAN-D4": 1.82, "B2GP-PLYP-D3(BJ)": 1.69, "CCSD(T)": 1.78}, "agreement": "They agree on its sign, and span 0.23 eV (12% of ωB97M-V's).", "of_which_eV": {"zero-point": 0.03, "spin–orbit": 0.0}}, "anion's_vertical_detachment_energy": {"eV": {"ωB97M-V": 2.27, "PBE0-D3(BJ)": 2.24, "r²SCAN-D4": 2.09, "B2GP-PLYP-D3(BJ)": 1.88, "CCSD(T)": 2.0}, "agreement": "They agree on its sign, and span 0.39 eV (17% of ωB97M-V's).", "of_which_eV": {"spin–orbit": 0.0}}, "the_ion's_relaxation_from_the_neutral's_structure_in_ωB97M-V_eV": -0.29, "the_extra_electron's_orbital_in_the_relaxed_anion_in_ωB97M-V": {"percent_on": {"Ti 3d": 69, "Ti 4s": 25}, "rms_radius_Å": 1.4, "without_that_electron_it_is_a": "singlet"}}, "breaking": {"a_threshold_is": "The least energy that an electron has to bring, for two parts at rest in their lowest forms. An ion can appear later than that, since no barrier or rate of breaking is calculated, and attachment happens only at the molecule's resonances, which aren't calculated either. A negative threshold means that the step gives out energy. To break a bond into neutrals or an ion pair, an electron usually has to excite the molecule first, which can take several eV more than the energy given. Only the breaks that are listed were calculated, and another, such as one within a ligand or the loss of H2 or HX, may need less.", "breaks": [{"parts": [{"species": "TiF2", "name": "titanium difluoride", "spins": {"TiF2": "triplet", "TiF2⁺": "doublet", "TiF2⁻": "doublet"}, "in_ωB97M-V_eV": {"adiabatic ionisation energy": 7.85, "adiabatic electron affinity": 1.07}}, {"species": "O", "name": "oxygen atom", "spins": {"O": "triplet", "O⁺": "quartet", "O⁻": "doublet"}, "in_ωB97M-V_eV": {"adiabatic ionisation energy": 13.79, "adiabatic electron affinity": 1.47}}], "thresholds": [{"bond dissociation energy at 0 K": "TiOF2 → TiF2 + O", "eV": {"ωB97M-V": 6.5, "PBE0-D3(BJ)": 6.48, "r²SCAN-D4": 6.96, "B2GP-PLYP-D3(BJ)": 6.94, "CCSD(T)": 7.01}, "agreement": "They agree on its sign, and span 0.53 eV (8% of ωB97M-V's).", "of_which_eV": {"zero-point": -0.1, "spin–orbit": 0.0}}, {"dissociative ionisation": "e⁻ + TiOF2 → TiF2⁺ + O + 2 e⁻", "eV": {"ωB97M-V": 14.35, "PBE0-D3(BJ)": 14.37, "r²SCAN-D4": 14.83, "B2GP-PLYP-D3(BJ)": 14.83, "CCSD(T)": 14.88}, "agreement": "They agree on its sign, and span 0.53 eV (4% of ωB97M-V's).", "of_which_eV": {"zero-point": -0.08, "spin–orbit": 0.0}, "dissociation_energy_of_TiOF2⁺_into_these_in_ωB97M-V_eV": 2.87}, {"dissociative ionisation": "e⁻ + TiOF2 → TiF2 + O⁺ + 2 e⁻", "eV": {"ωB97M-V": 20.29, "PBE0-D3(BJ)": 20.31, "r²SCAN-D4": 20.64, "B2GP-PLYP-D3(BJ)": 20.59, "CCSD(T)": 20.51}, "agreement": "They agree on its sign, and span 0.35 eV (2% of ωB97M-V's).", "of_which_eV": {"zero-point": -0.1, "spin–orbit": 0.0}, "dissociation_energy_of_TiOF2⁺_into_these_in_ωB97M-V_eV": 8.81}, {"dissociative attachment": "e⁻ + TiOF2 → TiF2⁻ + O", "eV": {"ωB97M-V": 5.43, "PBE0-D3(BJ)": 5.64, "r²SCAN-D4": 6.12, "B2GP-PLYP-D3(BJ)": 5.95, "CCSD(T)": 5.91}, "agreement": "They agree on its sign, and span 0.69 eV (13% of ωB97M-V's).", "of_which_eV": {"zero-point": -0.12, "spin–orbit": 0.0}, "dissociation_energy_of_TiOF2⁻_into_these_in_ωB97M-V_eV": 7.35}, {"dissociative attachment": "e⁻ + TiOF2 → TiF2 + O⁻", "eV": {"ωB97M-V": 5.03, "PBE0-D3(BJ)": 5.12, "r²SCAN-D4": 5.47, "B2GP-PLYP-D3(BJ)": 5.56, "CCSD(T)": 5.61}, "agreement": "They agree on its sign, and span 0.58 eV (12% of ωB97M-V's).", "of_which_eV": {"zero-point": -0.1, "spin–orbit": 0.0}, "dissociation_energy_of_TiOF2⁻_into_these_in_ωB97M-V_eV": 6.96}, {"ion pair": "e⁻ + TiOF2 → TiF2⁺ + O⁻ + e⁻", "eV": {"ωB97M-V": 12.88, "PBE0-D3(BJ)": 13.01, "r²SCAN-D4": 13.34, "B2GP-PLYP-D3(BJ)": 13.45, "CCSD(T)": 13.49}, "agreement": "They agree on its sign, and span 0.61 eV (5% of ωB97M-V's).", "of_which_eV": {"zero-point": -0.08, "spin–orbit": 0.0}}]}, {"parts": [{"species": "TiOF", "name": "fluorooxotitanium", "spins": {"TiOF": "doublet", "TiOF⁺": "singlet", "TiOF⁻": "triplet"}, "in_ωB97M-V_eV": {"adiabatic ionisation energy": 7.96, "adiabatic electron affinity": 1.31}}, {"species": "F", "name": "fluorine atom", "spins": {"F": "doublet", "F⁺": "triplet", "F⁻": "singlet"}, "in_ωB97M-V_eV": {"adiabatic ionisation energy": 17.43, "adiabatic electron affinity": 3.34}}], "thresholds": [{"bond dissociation energy at 0 K": "TiOF2 → TiOF + F", "eV": {"ωB97M-V": 6.19, "PBE0-D3(BJ)": 6.19, "r²SCAN-D4": 6.47, "B2GP-PLYP-D3(BJ)": 6.44, "CCSD(T)": 6.56}, "agreement": "They agree on its sign, and span 0.37 eV (6% of ωB97M-V's).", "of_which_eV": {"zero-point": -0.08, "spin–orbit": 0.0}}, {"dissociative ionisation": "e⁻ + TiOF2 → TiOF⁺ + F + 2 e⁻", "eV": {"ωB97M-V": 14.15, "PBE0-D3(BJ)": 14.08, "r²SCAN-D4": 14.18, "B2GP-PLYP-D3(BJ)": 14.05, "CCSD(T)": 14.21}, "agreement": "They agree on its sign, and span 0.16 eV (1% of ωB97M-V's).", "of_which_eV": {"zero-point": -0.05, "spin–orbit": 0.0}, "dissociation_energy_of_TiOF2⁺_into_these_in_ωB97M-V_eV": 2.67}, {"dissociative ionisation": "e⁻ + TiOF2 → TiOF + F⁺ + 2 e⁻", "eV": {"ωB97M-V": 23.62, "PBE0-D3(BJ)": 23.62, "r²SCAN-D4": 24.0, "B2GP-PLYP-D3(BJ)": 23.81, "CCSD(T)": 23.88}, "agreement": "They agree on its sign, and span 0.38 eV (2% of ωB97M-V's).", "of_which_eV": {"zero-point": -0.08, "spin–orbit": 0.0}, "dissociation_energy_of_TiOF2⁺_into_these_in_ωB97M-V_eV": 12.14}, {"dissociative attachment": "e⁻ + TiOF2 → TiOF⁻ + F", "eV": {"ωB97M-V": 4.89, "PBE0-D3(BJ)": 4.74, "r²SCAN-D4": 4.99, "B2GP-PLYP-D3(BJ)": 5.1, "CCSD(T)": 5.12}, "agreement": "They agree on its sign, and span 0.38 eV (8% of ωB97M-V's).", "of_which_eV": {"zero-point": -0.09, "spin–orbit": 0.0}, "dissociation_energy_of_TiOF2⁻_into_these_in_ωB97M-V_eV": 6.81}, {"dissociative attachment": "e⁻ + TiOF2 → TiOF + F⁻", "eV": {"ωB97M-V": 2.86, "PBE0-D3(BJ)": 2.97, "r²SCAN-D4": 3.19, "B2GP-PLYP-D3(BJ)": 3.09, "CCSD(T)": 3.21}, "agreement": "They agree on its sign, and span 0.35 eV (12% of ωB97M-V's).", "of_which_eV": {"zero-point": -0.08, "spin–orbit": 0.0}, "dissociation_energy_of_TiOF2⁻_into_these_in_ωB97M-V_eV": 4.78}, {"ion pair": "e⁻ + TiOF2 → TiOF⁺ + F⁻ + e⁻", "eV": {"ωB97M-V": 10.82, "PBE0-D3(BJ)": 10.86, "r²SCAN-D4": 10.89, "B2GP-PLYP-D3(BJ)": 10.69, "CCSD(T)": 10.86}, "agreement": "They agree on its sign, and span 0.20 eV (2% of ωB97M-V's).", "of_which_eV": {"zero-point": -0.05, "spin–orbit": 0.0}}]}], "notes": ["In ωB97M-V the lowest dissociative ionisation here is e⁻ + TiOF2 → TiOF⁺ + F + 2 e⁻, at 14.15 eV. It's the lowest in the other methods too.", "In ωB97M-V the lowest dissociative attachment here is e⁻ + TiOF2 → TiOF + F⁻, at 2.86 eV. It's the lowest in the other methods too."]}, "structures": [{"species": "TiOF2", "spin": "singlet", "starts_relaxed": {"by the learned potential": 16, "by DFT": 5}, "in_ωB97X-D3(BJ)": {"parts": [{"part": "Ti", "count": 1, "Hirshfeld_charge_e": 0.93}, {"part": "O", "count": 1, "distances_Å": {"Ti–O": 1.588}, "Hirshfeld_charge_e": -0.38}, {"part": "F", "count": 2, "distances_Å": {"Ti–F": 1.796}, "Hirshfeld_charge_e": -0.28}], "angles_degrees": {"F–Ti–F": [127], "F–Ti–O": [116]}, "zero_point_energy_eV": 0.194, "harmonic_wavenumbers_cm⁻¹": "57 202 278 673 785 1129", "atoms_Å": "Ti 0.000 0.000 0.000; O -0.331 0.763 -1.353; F -1.305 -0.032 1.233; F 1.676 -0.622 0.169"}}, {"species": "TiOF2⁺", "spin": "doublet", "⟨S²⟩_in_ωB97M-V": 0.76, "starts_relaxed": {"by the learned potential": 20, "by DFT": 8}, "in_ωB97X-D3(BJ)": {"parts": [{"part": "Ti", "count": 1, "Hirshfeld_charge_e": 1.24, "Hirshfeld_spin": -0.01}, {"part": "O", "count": 1, "distances_Å": {"Ti–O": 1.769}, "Hirshfeld_charge_e": -0.02, "Hirshfeld_spin": 0.97}, {"part": "F", "count": 2, "distances_Å": {"Ti–F": 1.696}, "Hirshfeld_charge_e": -0.11, "Hirshfeld_spin": 0.02}], "angles_degrees": {"F–Ti–F": [120], "F–Ti–O": [112]}, "zero_point_energy_eV": 0.191, "harmonic_wavenumbers_cm⁻¹": "118 193 198 796 872 909", "atoms_Å": "Ti 0.000 0.000 0.000; O -0.261 1.127 -1.338; F -1.062 0.282 1.293; F 1.649 -0.248 0.310"}}, {"species": "TiOF2⁻", "spin": "doublet", "⟨S²⟩_in_ωB97M-V": 0.75, "starts_relaxed": {"by the learned potential": 20, "by DFT": 8}, "in_ωB97X-D3(BJ)": {"parts": [{"part": "Ti", "count": 1, "Hirshfeld_charge_e": 0.34, "Hirshfeld_spin": 0.99}, {"part": "O", "count": 1, "distances_Å": {"Ti–O": 1.661}, "Hirshfeld_charge_e": -0.58, "Hirshfeld_spin": -0.01}, {"part": "F", "count": 2, "distances_Å": {"Ti–F": 1.887}, "Hirshfeld_charge_e": -0.38, "Hirshfeld_spin": 0.01}], "angles_degrees": {"F–Ti–F": [120], "F–Ti–O": [120]}, "zero_point_energy_eV": 0.163, "harmonic_wavenumbers_cm⁻¹": "93 171 241 525 626 972", "atoms_Å": "Ti 0.000 0.000 0.000; O -0.326 0.799 -1.419; F -1.325 -0.119 1.338; F 1.693 -0.790 0.270"}}], "notes_on_the_results": {"doubts": ["ωB97M-V is 0.61 eV from CCSD(T) for e⁻ + TiOF2 → TiF2⁺ + O⁻ + e⁻ (and over 0.35 eV for the vertical ionisation energy and 6 more thresholds), so the main value is unsure.", "CCSD(T) is unsure, since its triples move it by 1.00 eV for e⁻ + TiOF2 → TiF2 + O⁺ + 2 e⁻ (and over 0.6 eV for 5 more thresholds).", "In r²SCAN-D4, TiOF slid away from the electronic state that it started in.", "The singlet of TiOF⁻ lies too close to its triplet to be sure of its spin."]}, "run_times": ["search over shapes, conformers and spins, with the learned potential OrbMol-v2, 2 runs (3 to 4 atoms): 12 to 13 s each on 4 vCPUs (AMD EPYC).", "ωB97X-D3(BJ) relaxations of a neutral species, with its vibrations, and its single points in four functionals and with spin–orbit coupling, and its ions at that structure, its Hartree–Fock orbitals and its dipole in small fields, in PySCF, 5 runs (1 to 4 atoms): 14 to 374 s each on 4 vCPUs (AMD EPYC, Intel Xeon).", "CCSD(T) in a quadruple-zeta basis, in PySCF, 12 runs (3 to 4 atoms): 41 to 629 s each on 8 vCPUs (AMD EPYC, Intel Xeon).", "search over the ions' shapes, conformers and spins, with the learned potential OrbMol-v2, 3 runs (3 to 4 atoms): 16 to 20 s each on 4 vCPUs (AMD EPYC).", "ωB97X-D3(BJ) relaxations of a cation, with its vibrations, and its single points in four functionals and with spin–orbit coupling, in PySCF, 5 runs (1 to 4 atoms): 7 to 216 s each on 4 vCPUs (AMD EPYC, Intel Xeon).", "ωB97X-D3(BJ) relaxations of an anion, with its vibrations, and its single points in four functionals and with spin–orbit coupling, in PySCF, 5 runs (1 to 4 atoms): 10 to 332 s each on 4 vCPUs (AMD EPYC).", "CCSD(T) in a quadruple-zeta basis, in PySCF, 6 runs (1 atoms): 5 to 10 s each on 4 vCPUs (AMD EPYC)."]}